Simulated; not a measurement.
{"formula": "C20H18F4N2NiO6", "space_group": "P-1", "property": "effective masses", "method": {"name": "r²SCAN+rVV10 without spin–orbit coupling or phonons, as the bare bands' conductivity masses, averaged over each edge's carriers at 300 K", "program": "The DFT code and BoltzTraP2 26.3.1", "known_error": "We have no test on magnets or on bands as narrow as its electrons' and holes', whose masses depend strongly on the functional, and whose real carriers often hop as small polarons."}, "notes": ["A carrier's mass is the harmonic mean over directions.", "The distance to the next band is the least at one k-point, among the states within 0.1 eV of the edge.", "A density-of-states mass is that of one band with both spins which would hold as many carriers.", "The moments are held in their order, which a real crystal may have lost at 300 K. Another order, even of nearly the same energy, can halve or double a heavy mass.", "Values are capped at 50 mₑ. A heavier mass is only rough, and the interpolation's noise can make it far too light.", "Coordinates of k are in the reciprocal axes of the conventional cell.", "The remaining notes are on the crystal's structure and ground state.", "Without a U, the gap in r²SCAN+rVV10 of a compound with moments on an open d shell can be several times too narrow.", "r²SCAN+rVV10 can choose the wrong magnetic order, or give one to a crystal that really has none."], "caution": "The crystal's structure or ground state is in some doubt; see the notes after the results.", "structure": {"cell": {"a": 7.04, "b": 9.173, "c": 9.312, "alpha": 103.7, "beta": 100.35, "gamma": 115.22}, "sites": [["N", "2i", 0.1207, 0.1978, 0.9066], ["H", "2i", 0.0848, 0.3703, 0.0708], ["H", "2i", 0.1701, 0.0467, 0.7318], ["H", "2i", 0.2577, 0.6127, 0.9802], ["H", "2i", 0.3422, 0.167, 0.2233], ["H", "2i", 0.3481, 0.8718, 0.0381], ["H", "2i", 0.3403, 0.9183, 0.2337], ["H", "2i", 0.3356, 0.273, 0.6198], ["H", "2i", 0.3883, 0.565, 0.7477], ["H", "2i", 0.4146, 0.9584, 0.8088], ["Ni", "1a", 0, 0, 0], ["C", "2i", 0.056, 0.3892, 0.4054], ["C", "2i", 0.0911, 0.6699, 0.5141], ["C", "2i", 0.1201, 0.2723, 0.3062], ["C", "2i", 0.1449, 0.5613, 0.4209], ["C", "2i", 0.1443, 0.3539, 0.9723], ["C", "2i", 0.1909, 0.1734, 0.7827], ["C", "2i", 0.2395, 0.4889, 0.9197], ["C", "2i", 0.2852, 0.3006, 0.7215], ["C", "2i", 0.3121, 0.4625, 0.7919], ["C", "2i", 0.4048, 0.9737, 0.1496], ["O", "2i", 0.0271, 0.8344, 0.8222], ["O", "2i", 0.3083, 0.2919, 0.3586], ["O", "2i", 0.3274, 0.0887, 0.122], ["F", "2i", 0.1771, 0.8338, 0.5202], ["F", "2i", 0.2789, 0.6238, 0.3396]], "relaxed_in": "r²SCAN+rVV10", "starting_structure": "a measured one from the Crystallography Open Database"}, "values": {"electron_mass_mₑ": 4.8, "electron_masses_by_direction_mₑ": {"at 18° from [011]": 3.4, "at 22° from [101]": 5.3, "at 13° from [11−1]": 6.9}, "electron_density_of_states_mass_mₑ": 4.1, "effective_density_of_conduction_states_at_300_K_per_cm3": 2.1e+20, "conduction_bottom_at": "zone-boundary point k = (−0.5, 0.5, 0.5)", "distance_to_the_next_conduction_band_of_its_spin_eV": 0.01, "distance_to_the_conduction_bottom_of_the_other_spin_eV": 0.02, "hole_mass_mₑ": 44, "hole_masses_by_direction_mₑ": {"at 12° from [011]": 20, "at 18° from [110]": "over 50", "at 26° from the normal to the bc plane": "over 50"}, "hole_density_of_states_mass_mₑ": 8.6, "effective_density_of_valence_states_at_300_K_per_cm3": 6.3e+20, "valence_top_at": "zone-boundary point k = (0, 0.5, −0.5)", "distance_to_the_next_valence_band_of_its_spin_eV": 0.15, "distance_to_the_valence_top_of_the_other_spin_eV": 0.25}, "ground_state": {"method": "r²SCAN+rVV10", "program": "dft", "energy_above_hull_meV_per_atom": 294, "magnetic_order": "ferromagnetic", "kind_of_order_is_decided_in_this_method": false}, "notes_on_the_results": {"notes": ["Holes, whose edge lies at the zone-boundary point k = (0, 0.5, −0.5): 20.4 mₑ at 12° from [011], 63 at 18° from [110] and 250 at 26° from the normal to the bc plane, with a harmonic mean of 43.5. Their density-of-states mass, that of one band with both spins which would hold as many carriers as all their valleys do, is 8.60 mₑ. At the edge's own wavevector, the next band of its spin lies 0.31 eV lower. Among the states within 0.1 eV of the edge, that vertical distance falls to about 0.15 eV. The other spin's edge lies about 0.25 eV lower.", "The remaining notes are on the crystal's structure and ground state.", "The crystal's relaxation moved far from the starting structure.", "Its volume ends 7% smaller and its cell's a ends 11% shorter than in the measured structure from which it began. The calculation leaves out thermal and zero-point expansion.", "The magnetic order is undecided, since the lowest states are too close to rank with confidence. The spins lie 7.0 Å or more apart and hardly couple, so they would be paramagnetic at all but the lowest temperatures."]}, "run_times": {"this_property": ["r²SCAN+rVV10 single point with band energies, 5 runs (51 atoms, 96 k-points, spin-polarised): from 61 s (bands at 62 k-points) to 2.6 min (bands at 320 k-points) on 16 vCPUs (AMD EPYC), summing to 9.3 min.", "BoltzTraP2, band interpolation and Boltzmann transport (51 atoms, 12 bands, 414 irreducible k-points): 10 s on 4 vCPUs (AMD EPYC).", "Together these used 2.5 vCPU-hours."]}}